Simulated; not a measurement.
{"formula": "Ga8As7P", "space_group": "F-43m", "property": "point defect", "of": {"defect": "P on As's site", "site": ["As", "4a", 0, 0, 0]}, "method": {"name": "HSE06 supercell at one k-point, with the atoms held where r²SCAN left them after a search in PBEsol, and corrected for its size", "program": "VASP 6.6.1, with our DFT code for the band gap and the permittivities, and pydefect 0.10.1 for the correction", "known_error": "This sort of defect wasn't checked systematically, but donors' levels deeper than 0.1 eV were 0.3 eV from measured ones on average, and anion vacancies' 0.5 eV."}, "notes": ["Charges from +2 to −2 were calculated, in a supercell of 64 atoms whose images lie 11.3 Å apart. There, at one mean-value k-point, away from Γ, VASP relaxed twelve defect structures with PBEsol, and then, with r²SCAN, the best at each charge that the defect held. A relaxation stops, often at its first step in the second functional, once it is predicted to gain under 4 meV more in the first or 8 meV in the second, and that gain is counted. One that runs out of steps may have up to 50 meV left. The size correction (after Kumagai and Oba) uses a static permittivity of 13.2. Of two sites it is on the one that is lowest at a charge of 0, by 0.01 eV in PBEsol. Its other charges were started only there, and on another site its levels may differ.", "VASP then ran HSE06 on one of the defect's structures and on the perfect cell, with the atoms held. Those are the states that were stable in r²SCAN or might become so, and the hybrid hasn't tested any other charge. The valence-band top is the perfect cell's highest level, moved by r²SCAN's step from its k-point to the true top, and the gap of 1.5 eV is HSE06's by our DFT code.", "An electron that might trap itself beside it wasn't sought. Only the nearest neighbours are listed, so longer bonds may be left out.", "The remaining notes are on the crystal's structure and ground state.", "The gap in r²SCAN is typically 20 to 30% too narrow, by our tests."], "values": {"host_band_gap_eV": 1.49, "stable_charges": [0], "transition_levels": []}, "structure": {"cell": {"a": 11.278}, "sites": [["Ga", "16e", 0.1251, 0.1251, 0.1251], ["Ga", "16e", 0.6227, 0.6227, 0.6227], ["As", "4a", 0, 0, 0], ["As", "24g", -0.0001, 0.25, 0.25], ["P", "4b", 0.5, 0.5, 0.5]], "relaxed_in": "r²SCAN", "starting_structure": "an ordered model of a disordered alloy, made by putting other elements into a structure from the Materials Project or the Crystallography Open Database and relaxing it with the learned potential PET-OMat"}, "ground_state": {"method": "r²SCAN", "program": "our DFT code", "energy_above_hull_meV_per_atom": 3, "magnetic_order": "none"}, "notes_on_the_results": {"notes": ["The defect is neutral at every Fermi level, with no level found in the gap. No positive state was found to be stable in the gap. No negative state was found to be stable in the gap.", "Counting from the valence-band top, the study from r²SCAN's energies, in the same gap, has no level in the gap.", "At a charge of 0, it has 4 Ga at 2.38 Å, where As had 4 Ga at 2.44 Å."]}, "run_times": {"this_property": ["Our DFT code, r²SCAN single point (16 atoms, 3×3×3 k-mesh): 8 s on 4 vCPUs (AMD EPYC).", "Our DFT code, HSE06 single point (16 atoms, 4×4×4 k-mesh): 50 s on 16 vCPUs (AMD EPYC).", "Our DFT code, r²SCAN single point with band energies (16 atoms, 4×4×4 k-mesh, bands at 4 k-points): 12 s on 4 vCPUs (AMD EPYC).", "Our DFT code, r²SCAN DFPT Γ-point phonons, permittivity and Born charges with their ground state (16 atoms, 4×4×4 k-mesh, 7×7×7 k-mesh for the density and further k-points of its own for the field's response): 97 s on 16 vCPUs (AMD EPYC).", "pydefect, finite-size charge corrections, 10 runs: 2 to 3 s each on 4 vCPUs, summing to 22 s.", "Its runs, timed or not, include those on the perfect crystal, and the semilocal search for the defect's structures."]}}